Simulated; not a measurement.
{"formula": "ScNiIrSn", "space_group": "F-43m", "property": "orbital make-up of the electronic states", "method": {"name": "r²SCAN, with Löwdin's projections of the states", "program": "our DFT code", "known_error": "In our tests on 61 crystals, our DFT code and VASP agreed within 0.05 eV on a centre and 1 point on a share nine times in ten, but another choice of orbitals often changes a share by 10 to 60% of itself, and typically moves a centre by 0.1 eV, or by 0.3 for an early metal's d and 0.7 for a metal's p."}, "notes": ["Our DFT code projects the states on free atoms' orbitals, made orthogonal by Löwdin's method, and our own script averages over energy, so counts and shares are approximate.", "A shell's centre is the mean energy of the middle 80% of its filled states, over all its element's atoms, and its marks are the means around their 10% and 90% points. Its count includes its share of the bonds, so a formally empty shell has one too.", "Energies are from the Fermi level, and states are counted down to −12 eV, or −17 for Sc 3d, Sn 5s and Sn 5p. A shell may have gaps between its marks, so its centre is a mean and needn't be a level. Weight in a distant band can pull a mark far out, and the centre too.", "Densities of states are of both spins, and are converged to about 5%, except beside narrow peaks and in dips. Those at the Fermi level are averaged over about 0.1 eV, so beside a steep edge they take in its tail.", "The rest of the states lies in shells that aren't named, such as most elements' outer s, or in no orbital, as between the atoms. Most metals' empty p shells aren't projected on, so their neighbours' counts and shares take in part of that weight.", "The d shell of Sc is wide enough to take in part of the neighbours' states, so its weight in the filled states and at the Fermi level can be too high.", "These states are calculated without spin–orbit coupling, which would split Ir 5d and Sn 5p.", "The remaining notes are on the crystal's structure and ground state.", "r²SCAN can give a metal moments that are too large, or that the real one lacks, and can choose the wrong order."], "values": {"filled_shells": {"Sc 3d": {"electrons_per_atom": 2.0, "centre_eV": -2.84, "lower_mark_eV": -6.2, "upper_mark_eV": -0.6}, "Ni 3d": {"electrons_per_atom": 8.9, "centre_eV": -2.27, "lower_mark_eV": -3.6, "upper_mark_eV": -1.2}, "Ir 5d": {"electrons_per_atom": 8.2, "centre_eV": -3.12, "lower_mark_eV": -5.0, "upper_mark_eV": -1.5}, "Sn 5s": {"electrons_per_atom": 1.3, "centre_eV": -8.99, "lower_mark_eV": -10.2, "upper_mark_eV": -4.3}, "Sn 5p": {"electrons_per_atom": 3.0, "centre_eV": -4.33, "lower_mark_eV": -6.3, "upper_mark_eV": -1.2}}, "states_at_the_fermi_level_per_eV_per_atom": 0.45, "mean_states_per_eV_per_atom_in_ranges_from_the_fermi_level": {"−1.5 to 0 eV": 0.45, "−0.3 to 0 eV": 0.21, "0 to 0.3 eV": 0.71, "0 to 1.5 eV": 0.43}, "shares_at_the_fermi_level_percent": {"Ni 3d": 39, "Ir 5d": 25, "Sc 3d": 14, "Sn 5p": 12, "Sn 5s": 2, "the rest": 8}, "states_at_the_fermi_level_per_eV_per_atom_of_its_element": {"Sc 3d": 0.25, "Ni 3d": 0.7, "Ir 5d": 0.46, "Sn 5s": 0.038, "Sn 5p": 0.22}}, "structure": {"cell": {"a": 6.352}, "sites": [["Sc", "4a", 0, 0, 0], ["Ni", "4c", 0.25, 0.25, 0.25], ["Ir", "4d", 0.75, 0.75, 0.75], ["Sn", "4b", 0.5, 0.5, 0.5]], "relaxed_in": "r²SCAN", "starting_structure": "a calculated one from the Alexandria database"}, "ground_state": {"method": "r²SCAN", "program": "our DFT code", "energy_above_hull_meV_per_atom": 71, "magnetic_order": "antiferromagnetic"}, "notes_on_the_results": {"notes": ["Within 1.5 eV of the Fermi level the density of states, per eV and atom and averaged over about 0.1 eV, is highest (1.16) at −0.70 eV. It stays above half of that from −0.83 to −0.48 eV. Within 1.5 eV of the Fermi level it is lowest (0.14) at −1.00 eV."]}, "run_times": {"this_property": ["Our DFT code, r²SCAN single point with density of states (8 atoms, 9×9×9 k-mesh, 17×17×17 k-mesh for the density of states, spin-polarised): 41 s on 16 vCPUs (AMD EPYC)."]}}